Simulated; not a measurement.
{"material": "amorphous SiO₂/largely crystalline HfO₂ with an oxide layer of 75% B and 25% P", "family": "dipole layers between amorphous silica and largely crystalline hafnia", "design": {"dopant": "P", "codopant": "B", "share": 75}, "added_cations_1e14_per_cm2": {"B": 5.44, "P": 1.81}, "method": "Learned potentials made this structure. NEP89 quenched the two films, and PET-MAD relaxed them, and then, with every mass set to 25 u, melted the middle of the stack at 5000 K, held it at 3200 K for 4.5 ps, cooled it to 1400 K in 9 ps and then to 100 K, and relaxed it. r²SCAN at 500 eV (PAW, Γ point, dipole correction) then relaxed it for up to 12 steps, towards 0.12 eV/Å. Atoms tagged 0 stayed where the potentials put them, and those tagged 2 moved as one body. The undoped stacks' and crystalline oxides' values were calculated beforehand in the DFT code, with the same PAW files. A threshold shift is the vacuum step of a blank, which is the same stack with a layer of HfO₂, less this stack's. In trials with P alone, no chain of bonds joined the silica to the hafnia in 3 of 16 cells. The shift of such a cell is that of two separate faces with the oxide between them, and not of a bonded gate stack.", "check_against_measurements": "This method missed its check: for six elements, differences between mean shifts were 0.32 V off, where 0.25 was allowed and predicting no change gives 0.44. That supports a large change's direction, and not its size. The other quantities are unchecked. No measured shift was compared for B. No measured shift was compared for P.", "limits": "There is no silicon channel, gate metal or fixed charge, and the layer was put at the interface by hand. The potentials have no explicit long-range electrostatics. PET-MAD's energies favour large dipoles more than r²SCAN's do, so it probably exaggerates differences between layers. The slab's free faces can set its gap. The melt's height is fixed by an assumed volume for each oxide, which the added thickness mostly repeats.", "note": "This is one small glass. Its step scatters from glass to glass by 0.6 to 1.2 V, depending on the layer, so only the mean of many is a prediction. A state's shares are as the DFT code divides it among the atoms, and another division would give other shares.", "zero_of_the_shifts": "The blank only adds HfO₂ to HfO₂, which should shift nothing, yet its vacuum step lies 0.26 ± 0.05 V from that of the stack with no layer, for an unknown cause. So the zero of these shifts is unsure by about that much, and those from the blank were mostly more negative than the measured ones.", "threshold_shift_of_all_cells_V": {"mean": -0.31, "standard_error": 0.099, "cells": 124, "mean_from_the_stack_with_no_layer": -0.061}, "r2SCAN": {"vacuum_step_hafnia_less_silica_eV": -1.018, "slab_gap_eV": 4.332, "highest_filled_state_shares": {"Si": 0.0, "O": 0.96, "Hf": 0.04, "B": 0.0, "P": 0.0}, "lowest_empty_state_shares": {"Si": 0.0, "O": 0.37, "Hf": 0.6, "B": 0.02, "P": 0.0}, "threshold_shift_V": -0.847, "largest_force_left_eV_per_angstrom": 0.567, "dopants": {"B": {"effective_coordination_number": 2.81, "oxygen_bond_angstrom": 1.348, "share_of_its_oxygens_on_Si": 0.35, "share_of_its_oxygens_on_Hf": 0.65}, "P": {"effective_coordination_number": 3.97, "oxygen_bond_angstrom": 1.541, "share_of_its_oxygens_on_Si": 0.0, "share_of_its_oxygens_on_Hf": 0.88}}, "Si_O_Si_bridges": 43, "oxygens_on_one_Si": 10, "O_O_bonds": 0}, "structure_from_the_learned_potentials": {"cell_angstrom": [10.5, 10.5, 29.0], "elements": "Si O O O O Si O Si O O O O O O O O Si O O O O Si Si O Si Si Si Si O O O O O O O O O Si O O O Si Si O O O Si O Si Si Si Si O O Si O O O O O O O Si Si O O Si Si O Si O O O O O O O Hf O O O O O O Hf Hf Hf Hf Hf Hf Hf O O Hf Hf Hf Hf Hf Hf Hf Hf Hf Hf O O O O O Hf O O O Hf O O Hf O O O O O O O O O O O O O Hf O O Hf O O O O O Hf O O O O O B O O B B O O P O O B O P O B B O O O O O O", "tags": "0000011001100101111111111000100010000001101111100111010010010100111111102211121211121211122221211111122122122111212211122212221222112222111221121111111111111111111111", "positions_angstrom": [[9.438, 1.567, 7.268], [3.667, 6.087, 7.427], [10.252, 8.343, 5.647], [7.912, 2.169, 7.421], [0.241, 3.894, 8.549], [0.81, 6.82, 11.339], [5.337, 0.674, 11.494], [0.986, 3.529, 7.176], [6.335, 0.138, 7.182], [6.897, 5.468, 11.3], [3.563, 9.24, 12.082], [3.45, 8.221, 8.95], [4.907, 9.695, 5.29], [1.605, 2.224, 10.347], [9.073, 8.654, 8.147], [2.111, 3.585, 12.556], [1.053, 2.992, 13.651], [6.78, 2.868, 11.364], [0.518, 5.354, 10.706], [0.532, 1.819, 16.764], [2.382, 7.168, 11.078], [6.323, 6.777, 10.571], [7.673, 0.569, 14.205], [0.642, 6.678, 12.947], [9.996, 4.87, 9.555], [6.342, 1.71, 7.537], [2.511, 9.424, 8.36], [1.383, 8.343, 5.851], [1.252, 8.208, 15.097], [2.467, 2.821, 7.298], [5.47, 8.047, 7.231], [5.261, 2.635, 6.721], [6.715, 1.856, 13.979], [9.355, 0.16, 6.487], [1.267, 4.969, 6.501], [10.402, 2.577, 6.412], [9.43, 6.233, 8.887], [3.481, 10.419, 5.702], [10.253, 1.352, 8.662], [1.822, 10.301, 9.48], [5.492, 6.406, 9.23], [2.72, 5.62, 6.181], [4.155, 0.157, 12.486], [8.764, 4.002, 10.131], [5.899, 1.832, 9.112], [5.178, 7.386, 11.535], [2.731, 2.538, 11.464], [7.583, 8.795, 5.902], [6.082, 9.27, 6.367], [5.564, 2.076, 10.666], [3.641, 7.637, 12.004], [9.082, 7.693, 9.468], [2.229, 6.995, 5.417], [10.338, 0.286, 11.007], [9.071, 9.065, 6.558], [2.196, 9.582, 5.132], [0.098, 4.203, 14.198], [1.453, 8.596, 7.457], [3.56, 4.339, 5.514], [7.598, 7.733, 10.178], [3.37, 10.364, 7.342], [10.263, 7.886, 10.613], [4.518, 7.212, 8.24], [3.714, 2.834, 6.201], [8.638, 0.238, 12.97], [8.365, 4.112, 15.029], [10.18, 0.424, 12.59], [7.779, 4.125, 11.4], [2.949, 1.203, 12.362], [0.74, 0.943, 9.854], [4.162, 2.935, 10.818], [3.457, 1.497, 5.271], [0.271, 9.813, 21.842], [3.775, 2.039, 22.05], [0.523, 7.921, 18.769], [5.347, 8.627, 20.273], [5.331, 3.4, 19.904], [7.274, 0.567, 23.43], [5.069, 4.037, 15.652], [7.27, 9.813, 21.843], [1.79, 2.067, 14.756], [3.426, 4.098, 17.576], [1.921, 0.389, 19.637], [5.522, 6.974, 23.861], [5.896, 1.995, 18.59], [3.773, 0.565, 23.429], [10.314, 8.163, 16.747], [7.052, 9.501, 19.706], [1.863, 6.347, 14.46], [2.022, 8.404, 22.326], [9.023, 3.157, 22.346], [9.02, 4.531, 23.815], [2.023, 1.717, 23.866], [6.811, 3.002, 15.596], [5.522, 8.404, 22.326], [0.099, 9.946, 19.65], [9.055, 1.373, 17.47], [4.106, 0.19, 16.523], [4.953, 7.461, 17.492], [3.794, 4.72, 19.698], [3.885, 10.193, 19.811], [7.271, 5.823, 23.44], [3.772, 5.824, 23.44], [5.582, 1.504, 16.55], [9.021, 6.972, 23.861], [5.521, 9.778, 23.793], [4.962, 8.936, 15.697], [2.02, 4.531, 23.815], [5.523, 3.156, 22.347], [5.618, 0.66, 20.068], [2.341, 8.497, 20.181], [10.22, 1.47, 19.23], [0.272, 5.823, 23.439], [3.405, 6.933, 13.443], [3.77, 4.564, 21.861], [0.273, 0.567, 23.429], [7.533, 0.585, 18.553], [6.953, 8.175, 18.123], [8.79, 7.061, 17.042], [0.271, 4.565, 21.859], [5.522, 4.532, 23.814], [7.272, 4.565, 21.86], [2.089, 6.046, 19.557], [0.272, 2.042, 22.05], [9.025, 9.776, 23.794], [2.021, 6.973, 23.859], [4.572, 9.505, 18.04], [3.772, 7.287, 22.044], [0.271, 7.286, 22.042], [9.022, 8.402, 22.326], [2.24, 3.288, 20.129], [6.512, 6.508, 16.602], [2.024, 3.156, 22.346], [9.023, 1.716, 23.868], [7.272, 7.286, 22.043], [7.274, 2.041, 22.051], [0.539, 4.043, 17.972], [9.882, 9.912, 17.702], [1.653, 2.182, 18.67], [5.525, 1.716, 23.868], [2.023, 9.778, 23.794], [4.803, 6.191, 18.971], [8.937, 8.932, 20.214], [3.767, 9.812, 21.841], [1.445, 1.363, 15.855], [0.635, 9.828, 13.349], [0.753, 6.086, 16.5], [0.321, 9.056, 14.424], [7.461, 7.21, 17.23], [2.612, 4.501, 15.176], [9.643, 9.093, 15.076], [1.994, 7.463, 19.06], [7.555, 2.877, 17.538], [0.047, 1.954, 12.942], [5.514, 9.601, 14.658], [2.765, 7.787, 17.808], [3.778, 4.685, 16.17], [3.729, 1.408, 18.31], [9.186, 4.192, 13.979], [0.629, 5.041, 17.238], [8.727, 4.217, 12.698], [6.826, 9.676, 14.395], [4.596, 0.017, 14.08], [3.886, 6.215, 16.179], [8.398, 1.092, 15.591], [2.168, 0.258, 16.184]]}, "structure_after_r2SCAN": {"cell_angstrom": [10.5, 10.5, 29.0], "elements": "Si O O O O Si O Si O O O O O O O O Si O O O O Si Si O Si Si Si Si O O O O O O O O O Si O O O Si Si O O O Si O Si Si Si Si O O Si O O O O O O O Si Si O O Si Si O Si O O O O O O O Hf O O O O O O Hf Hf Hf Hf Hf Hf Hf O O Hf Hf Hf Hf Hf Hf Hf Hf Hf Hf O O O O O Hf O O O Hf O O Hf O O O O O O O O O O O O O Hf O O Hf O O O O O Hf O O O O O B O O B B O O P O O B O P O B B O O O O O O", "tags": "0000011001100101111111111000100010000001101111100111010010010100111111102211121211121211122221211111122122122111212211122212221222112222111221121111111111111111111111", "positions_angstrom": [[9.438, 1.567, 7.268], [3.667, 6.087, 7.427], [10.252, 8.343, 5.647], [7.912, 2.169, 7.421], [0.241, 3.894, 8.549], [0.831, 6.858, 11.352], [5.297, 0.723, 11.386], [0.986, 3.529, 7.176], [6.335, 0.138, 7.182], [6.885, 5.516, 11.314], [3.503, 9.332, 11.968], [3.45, 8.221, 8.95], [4.907, 9.695, 5.29], [1.583, 2.218, 10.391], [9.073, 8.654, 8.147], [2.12, 3.717, 12.548], [0.994, 3.219, 13.62], [6.742, 2.917, 11.343], [0.513, 5.385, 10.736], [0.579, 2.432, 16.973], [2.417, 7.148, 11.1], [6.317, 6.827, 10.594], [7.656, 1.012, 14.453], [0.658, 6.815, 12.968], [10.009, 4.879, 9.571], [6.342, 1.71, 7.537], [2.511, 9.424, 8.36], [1.383, 8.343, 5.851], [1.222, 8.523, 15.151], [2.467, 2.821, 7.298], [5.47, 8.047, 7.231], [5.261, 2.635, 6.721], [6.636, 2.253, 14.189], [9.355, 0.16, 6.487], [1.267, 4.969, 6.501], [10.402, 2.577, 6.412], [9.43, 6.233, 8.887], [3.481, 10.419, 5.702], [10.253, 1.352, 8.662], [1.769, 10.286, 9.481], [5.484, 6.436, 9.258], [2.72, 5.62, 6.181], [4.151, 0.214, 12.416], [8.779, 4.026, 10.174], [5.882, 1.881, 9.087], [5.182, 7.46, 11.566], [2.71, 2.61, 11.488], [7.583, 8.795, 5.902], [6.082, 9.27, 6.367], [5.524, 2.147, 10.627], [3.638, 7.733, 12.013], [9.09, 7.697, 9.468], [2.229, 6.995, 5.417], [10.213, 0.395, 11.042], [9.071, 9.065, 6.558], [2.196, 9.582, 5.132], [0.037, 4.423, 14.173], [1.453, 8.596, 7.457], [3.56, 4.339, 5.514], [7.609, 7.757, 10.187], [3.37, 10.364, 7.342], [10.287, 7.906, 10.595], [4.518, 7.212, 8.24], [3.714, 2.834, 6.201], [8.57, 0.602, 13.182], [8.307, 4.57, 15.049], [10.084, 0.636, 12.627], [7.75, 4.164, 11.409], [2.976, 1.31, 12.418], [0.703, 0.947, 9.887], [4.125, 3.006, 10.793], [3.457, 1.497, 5.271], [0.192, 10.503, 22.127], [3.696, 2.729, 22.335], [0.251, 8.347, 19.17], [5.287, 9.316, 20.564], [5.284, 4.04, 20.13], [7.194, 1.257, 23.715], [5.077, 4.572, 16.022], [7.19, 10.502, 22.128], [1.683, 2.429, 14.839], [3.328, 4.685, 17.856], [1.884, 1.117, 20.034], [5.442, 7.664, 24.146], [5.933, 2.652, 18.805], [3.694, 1.255, 23.714], [10.474, 8.734, 17.017], [7.011, 10.16, 19.98], [1.812, 6.679, 14.548], [1.943, 9.094, 22.611], [8.943, 3.847, 22.631], [8.941, 5.221, 24.1], [1.944, 2.407, 24.151], [6.805, 3.47, 15.769], [5.443, 9.094, 22.611], [0.112, 10.537, 19.948], [9.094, 1.912, 17.688], [4.041, 0.754, 16.881], [4.854, 8.042, 17.672], [3.736, 5.346, 19.976], [3.824, 10.866, 20.11], [7.192, 6.513, 23.725], [3.692, 6.514, 23.725], [5.566, 2.021, 16.826], [8.942, 7.662, 24.146], [5.441, 10.468, 24.078], [4.858, 9.549, 15.983], [1.941, 5.221, 24.1], [5.444, 3.845, 22.632], [5.593, 1.298, 20.234], [2.127, 9.19, 20.369], [10.191, 2.078, 19.461], [0.192, 6.513, 23.724], [3.378, 7.162, 13.511], [3.691, 5.253, 22.146], [0.194, 1.257, 23.714], [7.558, 1.22, 18.806], [6.841, 8.901, 18.349], [8.748, 7.949, 17.182], [0.192, 5.255, 22.144], [5.442, 5.222, 24.099], [7.193, 5.255, 22.145], [2.067, 6.696, 19.954], [0.193, 2.732, 22.335], [8.946, 10.466, 24.079], [1.942, 7.663, 24.144], [4.232, 9.973, 18.348], [3.693, 7.977, 22.329], [0.192, 7.976, 22.327], [8.943, 9.092, 22.611], [2.184, 3.957, 20.398], [6.482, 7.257, 16.792], [1.945, 3.846, 22.631], [8.944, 2.406, 24.153], [7.192, 7.976, 22.328], [7.195, 2.731, 22.336], [0.391, 4.621, 18.286], [10.029, 10.502, 17.977], [1.604, 2.819, 18.959], [5.446, 2.406, 24.153], [1.944, 10.468, 24.079], [4.695, 6.834, 19.174], [8.886, 9.648, 20.509], [3.688, 10.502, 22.126], [1.412, 1.874, 16.04], [0.545, 10.017, 13.335], [0.567, 6.488, 16.598], [0.383, 9.511, 14.584], [7.413, 8.014, 17.41], [2.625, 4.919, 15.407], [9.919, 9.907, 15.444], [1.761, 8.031, 19.35], [7.576, 3.452, 17.696], [0.063, 2.145, 12.889], [5.498, 10.012, 14.865], [2.336, 8.3, 17.964], [3.738, 5.201, 16.436], [3.673, 2.012, 18.561], [9.126, 4.441, 13.992], [0.452, 5.529, 17.436], [8.647, 4.248, 12.736], [6.84, 10.144, 14.821], [4.68, 0.07, 13.938], [3.809, 6.738, 16.408], [8.385, 1.669, 15.786], [2.15, 0.779, 16.394]]}, "run_times": ["melt and quench of 2 cells with the learned potential PET-MAD, 64 runs (166 atoms): 1,981 to 5,864 s each on 4 vCPUs (AMD EPYC, Intel Xeon).", "r²SCAN relaxation, 127 runs (166 atoms): 99 to 917 s each on 16 vCPUs (AMD EPYC, Intel Xeon).", "HSE06 single point, 4 runs (166 atoms): 399 to 1,049 s each on 16 vCPUs (AMD EPYC, Intel Xeon)."]}